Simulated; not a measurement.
{"material": "amorphous SiO₂/largely crystalline HfO₂ with an oxide layer of 75% Li and 25% Sc", "family": "dipole layers between amorphous silica and largely crystalline hafnia", "design": {"dopant": "Li", "codopant": "Sc", "share": 25}, "added_cations_1e14_per_cm2": {"Li": 5.44, "Sc": 1.81}, "method": "Learned potentials made this structure. NEP89 quenched the two films, and PET-MAD relaxed them, and then, with every mass set to 25 u, melted the middle of the stack at 5000 K, held it at 3200 K for 4.5 ps, cooled it to 1400 K in 9 ps and then to 100 K, and relaxed it. r²SCAN at 500 eV (PAW, Γ point, dipole correction) then relaxed it for up to 12 steps, towards 0.12 eV/Å. Atoms tagged 0 stayed where the potentials put them, and those tagged 2 moved as one body. The undoped stacks' and crystalline oxides' values were calculated beforehand in the DFT code, with the same PAW files. A threshold shift is the vacuum step of a blank, which is the same stack with a layer of HfO₂, less this stack's.", "check_against_measurements": "This method missed its check: for six elements, differences between mean shifts were 0.32 V off, where 0.25 was allowed and predicting no change gives 0.44. That supports a large change's direction, and not its size. The other quantities are unchecked. No measured shift was compared for Li. Measured with Sc alone, in other stacks: −0.05 V for a whole film of its oxide, with fixed charge taken out (Adachi et al., ECS Transactions 11(4), 157, 2007).", "limits": "There is no silicon channel, gate metal or fixed charge, and the layer was put at the interface by hand. The potentials have no explicit long-range electrostatics. PET-MAD's energies favour large dipoles more than r²SCAN's do, so it probably exaggerates differences between layers. The slab's free faces can set its gap. The melt's height is fixed by an assumed volume for each oxide, which the added thickness mostly repeats.", "note": "This is one small glass. Its step scatters from glass to glass by 0.6 to 1.2 V, depending on the layer, so only the mean of many is a prediction. A state's shares are as the DFT code divides it among the atoms, and another division would give other shares.", "zero_of_the_shifts": "The blank only adds HfO₂ to HfO₂, which should shift nothing, yet its vacuum step lies 0.26 ± 0.05 V from that of the stack with no layer, for an unknown cause. So the zero of these shifts is unsure by about that much, and those from the blank were mostly more negative than the measured ones.", "threshold_shift_of_all_cells_V": {"mean": -0.676, "standard_error": 0.066, "cells": 127, "mean_from_the_stack_with_no_layer": -0.414}, "r2SCAN": {"vacuum_step_hafnia_less_silica_eV": -0.459, "slab_gap_eV": 3.929, "highest_filled_state_shares": {"O": 0.93, "Si": 0.01, "Hf": 0.03, "Li": 0.01, "Sc": 0.03}, "lowest_empty_state_shares": {"O": 0.48, "Si": 0.0, "Hf": 0.51, "Li": 0.0, "Sc": 0.01}, "threshold_shift_V": -0.643, "largest_force_left_eV_per_angstrom": 0.076, "dopants": {"Li": {"effective_coordination_number": 3.29, "oxygen_bond_angstrom": 1.943, "share_of_its_oxygens_on_Si": 0.42, "share_of_its_oxygens_on_Hf": 0.74}, "Sc": {"effective_coordination_number": 5.09, "oxygen_bond_angstrom": 2.09, "share_of_its_oxygens_on_Si": 0.17, "share_of_its_oxygens_on_Hf": 0.92}}, "Si_O_Si_bridges": 43, "oxygens_on_one_Si": 9, "O_O_bonds": 0}, "structure_from_the_learned_potentials": {"cell_angstrom": [10.5, 10.5, 28.0], "elements": "O Si O Si O O Si Si O Si O Si O O O O Si O O O O Si Si O O O Si O O O O O Si O O O O Si O O O O Si O O Si Si Si O O O Si O O Si O O O O O O Si Si O O O O O Si Si Si Si O O O O O Hf O Hf O Hf O O O O Hf O O O Hf O O O Hf Hf O O O O O Hf O O O Hf O O O O O Hf Hf Hf Hf Hf Hf O O Hf O O O O Hf Hf O Hf O O Hf O Hf O O O O Hf Hf Hf O O O O Li Sc O O O Sc O Li Li Li Li O O Li", "tags": "11000111100000111010100001100110101010001001010000001100100111111111110012121112111122121221121111122122122212211212212221221212222211112212121111111111111111", "positions_angstrom": [[4.658, 6.779, 13.664], [7.364, 3.56, 11.107], [5.775, 4.204, 5.75], [0.482, 7.724, 6.393], [7.397, 4.171, 7.76], [2.844, 3.719, 10.158], [5.699, 9.897, 11.344], [5.86, 7.18, 12.685], [6.789, 3.15, 12.511], [7.151, 4.893, 6.313], [1.87, 5.605, 8.629], [2.647, 4.184, 8.639], [4.549, 8.046, 6.651], [10.038, 4.964, 7.625], [7.042, 2.571, 9.862], [7.276, 5.04, 10.439], [6.518, 6.411, 9.949], [0.224, 9.252, 5.849], [7.667, 7.57, 9.81], [6.677, 8.81, 7.764], [5.687, 0.69, 12.269], [1.114, 0.074, 6.302], [10.056, 5.0, 5.994], [2.691, 8.866, 8.554], [0.391, 0.531, 7.67], [9.28, 6.777, 15.063], [2.648, 3.68, 11.762], [0.072, 7.45, 7.969], [1.223, 1.496, 5.52], [10.251, 5.693, 10.143], [9.207, 3.429, 11.276], [8.544, 4.627, 5.489], [3.106, 10.034, 9.724], [0.797, 4.043, 5.513], [2.157, 0.215, 13.796], [3.434, 2.932, 5.804], [6.877, 10.033, 10.198], [5.918, 7.465, 7.282], [4.088, 4.281, 7.904], [10.306, 6.548, 5.511], [3.766, 10.232, 16.182], [8.363, 1.619, 7.855], [0.286, 5.98, 8.649], [1.115, 4.218, 11.969], [2.669, 10.062, 6.355], [8.563, 5.903, 13.895], [9.507, 0.617, 8.477], [7.537, 9.067, 9.11], [5.611, 6.534, 8.574], [2.092, 7.518, 6.341], [8.942, 9.605, 8.582], [4.738, 3.371, 6.707], [8.498, 0.969, 11.948], [10.075, 1.346, 9.824], [7.131, 2.637, 8.244], [1.788, 3.089, 7.767], [9.592, 5.756, 12.631], [5.706, 2.26, 7.478], [6.842, 6.506, 6.345], [7.252, 6.675, 13.344], [3.212, 0.923, 9.022], [9.717, 1.73, 11.355], [3.97, 5.335, 14.079], [5.526, 6.629, 11.2], [3.67, 4.548, 12.629], [4.409, 9.426, 10.514], [6.077, 8.771, 12.493], [2.061, 10.264, 11.058], [1.964, 0.785, 12.332], [10.213, 4.835, 11.503], [1.808, 2.898, 6.129], [3.081, 8.616, 6.989], [5.159, 7.765, 18.508], [1.931, 9.135, 22.507], [0.131, 4.682, 16.264], [5.431, 9.133, 22.503], [5.135, 4.459, 14.818], [0.052, 8.752, 18.368], [8.267, 4.441, 14.439], [3.682, 2.736, 22.069], [2.052, 8.208, 17.24], [3.635, 3.935, 18.357], [5.831, 1.619, 14.835], [1.19, 8.322, 14.719], [3.684, 4.205, 20.678], [7.183, 4.204, 20.687], [6.763, 3.419, 15.368], [1.94, 6.692, 22.451], [9.444, 2.85, 18.2], [0.181, 4.208, 20.69], [7.18, 2.731, 22.074], [6.892, 2.26, 17.163], [8.258, 9.929, 14.523], [8.93, 6.691, 22.458], [3.324, 7.167, 18.382], [0.276, 4.531, 18.179], [5.545, 10.494, 18.814], [6.972, 10.071, 16.763], [0.461, 0.863, 16.335], [1.935, 3.884, 22.499], [7.185, 1.479, 20.487], [5.209, 0.83, 16.946], [3.689, 6.734, 20.493], [0.174, 1.482, 20.492], [1.706, 3.066, 18.396], [5.434, 5.323, 20.975], [0.179, 9.454, 20.693], [7.184, 6.732, 20.496], [7.328, 4.779, 16.9], [3.68, 9.454, 20.686], [8.929, 3.883, 22.507], [8.638, 6.483, 17.116], [7.339, 0.913, 13.576], [3.682, 7.985, 22.08], [1.883, 9.931, 15.647], [0.181, 7.987, 22.086], [8.931, 5.324, 20.983], [3.891, 5.647, 17.287], [5.432, 1.44, 22.439], [7.181, 7.984, 22.083], [3.68, 1.479, 20.487], [8.648, 7.959, 18.652], [7.183, 9.451, 20.689], [5.433, 6.69, 22.452], [8.875, 0.366, 16.38], [0.18, 2.736, 22.077], [5.553, 4.42, 18.953], [5.432, 0.067, 20.97], [0.183, 6.734, 20.501], [8.929, 9.135, 22.511], [1.93, 0.071, 20.976], [5.429, 3.882, 22.5], [6.804, 8.83, 18.382], [2.063, 5.488, 18.934], [4.197, 2.493, 17.23], [0.118, 6.733, 17.633], [1.929, 1.444, 22.444], [8.93, 0.071, 20.977], [7.483, 3.558, 18.542], [1.934, 5.324, 20.977], [2.594, 5.606, 14.824], [8.927, 1.441, 22.45], [8.849, 5.193, 18.855], [1.525, 10.261, 18.838], [9.805, 3.377, 15.212], [1.147, 6.63, 15.712], [0.514, 1.569, 12.243], [8.442, 1.966, 15.004], [2.948, 2.135, 12.206], [0.508, 1.431, 18.378], [6.986, 7.477, 16.749], [7.017, 8.707, 15.363], [9.781, 8.609, 14.651], [5.75, 6.035, 17.241], [1.576, 1.57, 8.934], [9.256, 0.041, 18.576], [9.861, 9.077, 16.517], [4.805, 2.148, 13.098]]}, "structure_after_r2SCAN": {"cell_angstrom": [10.5, 10.5, 28.0], "elements": "O Si O Si O O Si Si O Si O Si O O O O Si O O O O Si Si O O O Si O O O O O Si O O O O Si O O O O Si O O Si Si Si O O O Si O O Si O O O O O O Si Si O O O O O Si Si Si Si O O O O O Hf O Hf O Hf O O O O Hf O O O Hf O O O Hf Hf O O O O O Hf O O O Hf O O O O O Hf Hf Hf Hf Hf Hf O O Hf O O O O Hf Hf O Hf O O Hf O Hf O O O O Hf Hf Hf O O O O Li Sc O O O Sc O Li Li Li Li O O Li", "tags": "11000111100000111010100001100110101010001001010000001100100111111111110012121112111122121221121111122122122212211212212221221212222211112212121111111111111111", "positions_angstrom": [[4.488, 6.963, 13.552], [7.298, 3.613, 11.099], [5.775, 4.204, 5.75], [0.482, 7.724, 6.393], [7.397, 4.171, 7.76], [2.761, 3.665, 10.134], [5.621, 9.986, 11.261], [5.724, 7.328, 12.612], [6.689, 3.225, 12.499], [7.151, 4.893, 6.313], [1.87, 5.605, 8.629], [2.647, 4.184, 8.639], [4.549, 8.046, 6.651], [10.038, 4.964, 7.625], [7.017, 2.615, 9.856], [7.191, 5.095, 10.469], [6.478, 6.467, 9.96], [0.224, 9.252, 5.849], [7.664, 7.587, 9.818], [6.677, 8.81, 7.764], [5.544, 0.837, 12.082], [1.114, 0.074, 6.302], [10.056, 5.0, 5.994], [2.691, 8.866, 8.554], [0.391, 0.531, 7.67], [9.064, 6.986, 14.93], [2.552, 3.755, 11.731], [0.072, 7.45, 7.969], [1.223, 1.496, 5.52], [10.193, 5.734, 10.111], [9.125, 3.509, 11.258], [8.544, 4.627, 5.489], [3.068, 10.086, 9.667], [0.797, 4.043, 5.513], [1.996, 0.274, 13.726], [3.434, 2.932, 5.804], [6.835, 10.05, 10.154], [5.918, 7.465, 7.282], [4.088, 4.281, 7.904], [10.306, 6.548, 5.511], [3.428, 10.435, 16.073], [8.363, 1.619, 7.855], [0.286, 5.98, 8.649], [1.025, 4.285, 11.931], [2.669, 10.062, 6.355], [8.433, 6.039, 13.781], [9.507, 0.617, 8.477], [7.537, 9.067, 9.11], [5.611, 6.534, 8.574], [2.092, 7.518, 6.341], [8.942, 9.605, 8.582], [4.738, 3.371, 6.707], [8.37, 1.072, 11.853], [10.048, 1.398, 9.803], [7.131, 2.637, 8.244], [1.788, 3.089, 7.767], [9.511, 5.892, 12.56], [5.706, 2.26, 7.478], [6.842, 6.506, 6.345], [7.108, 6.749, 13.195], [3.207, 0.942, 8.912], [9.624, 1.808, 11.313], [3.777, 5.515, 13.914], [5.425, 6.787, 11.122], [3.607, 4.686, 12.466], [4.344, 9.457, 10.461], [5.974, 8.924, 12.476], [2.0, 10.406, 10.966], [1.856, 0.87, 12.286], [10.134, 4.916, 11.486], [1.808, 2.898, 6.129], [3.081, 8.616, 6.989], [4.886, 8.016, 18.274], [1.606, 9.466, 22.247], [0.034, 4.853, 16.038], [5.106, 9.464, 22.242], [4.928, 4.672, 14.695], [-0.218, 8.971, 18.217], [8.159, 4.58, 14.319], [3.357, 3.067, 21.809], [1.733, 8.447, 17.099], [3.316, 4.208, 18.082], [5.574, 1.789, 14.653], [0.948, 8.485, 14.566], [3.359, 4.536, 20.418], [6.858, 4.535, 20.427], [6.562, 3.619, 15.163], [1.615, 7.023, 22.191], [9.126, 3.143, 17.917], [-0.144, 4.539, 20.43], [6.856, 3.062, 21.813], [6.545, 2.554, 16.968], [8.066, 10.092, 14.382], [8.606, 7.022, 22.198], [3.058, 7.425, 18.144], [-0.028, 4.82, 17.951], [5.228, 10.778, 18.575], [6.681, 10.356, 16.54], [0.161, 1.244, 16.09], [1.61, 4.215, 22.238], [6.86, 1.81, 20.227], [4.88, 1.091, 16.691], [3.365, 7.064, 20.232], [-0.151, 1.813, 20.232], [1.404, 3.359, 18.245], [5.109, 5.654, 20.715], [-0.146, 9.785, 20.433], [6.859, 7.063, 20.236], [7.038, 5.054, 16.654], [3.355, 9.784, 20.426], [8.604, 4.214, 22.246], [8.285, 6.763, 16.918], [7.143, 1.069, 13.449], [3.358, 8.316, 21.819], [1.52, 10.103, 15.592], [-0.144, 8.318, 21.826], [8.606, 5.654, 20.722], [3.544, 5.924, 16.987], [5.108, 1.77, 22.179], [6.856, 8.315, 21.823], [3.355, 1.81, 20.227], [8.335, 8.274, 18.376], [6.858, 9.782, 20.428], [5.108, 7.02, 22.192], [8.632, 0.59, 16.221], [-0.145, 3.066, 21.817], [5.217, 4.71, 18.691], [5.107, 0.398, 20.71], [-0.142, 7.065, 20.241], [8.604, 9.466, 22.251], [1.605, 0.402, 20.715], [5.104, 4.212, 22.239], [6.478, 9.132, 18.156], [1.751, 5.799, 18.679], [3.851, 2.746, 16.978], [-0.219, 6.964, 17.392], [1.605, 1.774, 22.183], [8.605, 0.402, 20.716], [7.153, 3.852, 18.317], [1.609, 5.655, 20.716], [2.341, 5.768, 14.516], [8.602, 1.772, 22.19], [8.522, 5.481, 18.622], [1.212, 10.553, 18.568], [9.689, 3.425, 15.16], [0.926, 6.785, 15.52], [0.406, 1.649, 12.206], [8.183, 2.139, 14.857], [2.829, 2.228, 12.222], [0.208, 1.748, 18.125], [6.666, 7.766, 16.481], [6.692, 9.007, 15.145], [9.557, 8.802, 14.483], [5.408, 6.285, 16.812], [1.57, 1.619, 9.007], [8.943, 0.326, 18.358], [9.802, 9.418, 16.331], [4.618, 2.207, 13.01]]}, "run_times": ["melt and quench of 2 cells with the learned potential PET-MAD, 64 runs (158 atoms): 2,094 to 6,253 s each on 4 vCPUs (AMD EPYC, Intel Xeon).", "r²SCAN relaxation, 127 runs (158 atoms): 86 to 1,004 s each on 16 vCPUs (AMD EPYC, Intel Xeon).", "HSE06 single point, 4 runs (158 atoms): 359 to 595 s each on 16 vCPUs (AMD EPYC, Intel Xeon)."]}